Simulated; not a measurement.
{"formula": "Li2FePuO6", "space_group": "R3", "property": "orbital make-up of the electronic states", "method": {"name": "r²SCAN+U (U = 2.5 eV on Fe and 1 eV on Pu), with Löwdin's projections of the states", "program": "dft", "known_error": "We haven't tested it with a U on an f shell, and without a U another choice of orbitals often changes a share by 10 to 60% of itself, and typically moves a centre by 0.1 eV, or by 0.3 for an early metal's d and 0.7 for a metal's p."}, "notes": ["The DFT code projects the states on free atoms' orbitals, made orthogonal by Löwdin's method, and our own script averages over energy, so counts and shares are approximate.", "A shell's centre is the mean energy of the middle 80% of its filled states, over all its element's atoms, and its marks are the means around their 10% and 90% points. Its count includes its share of the bonds, so a formally empty shell has one too.", "What a shell has below the lowest energy that is counted, as in the 2s bands of N, O and F, is left out, so its count can be short.", "Energies are from the valence-band top, and states are counted down to −12 eV. A shell may have gaps between its marks, so its centre is a mean and needn't be a level. Weight in a distant band can pull a mark far out, and the centre too.", "The U lowers the filled states of the shell that it acts on and raises the empty ones, so these figures depend on its size.", "In reality the 5f states of Pu are much changed by spin–orbit coupling and by correlation, which are left out, so their figures are only a rough guide.", "The shares of the highest filled and the lowest empty state are means over any states that are degenerate with them. Those within 0.3 eV can differ, since a flatter band nearby can outweigh that state.", "The rest of the states lies in shells that aren't named, such as most elements' outer s, or in no orbital, as between the atoms. Most metals' empty p shells aren't projected on, so their neighbours' counts and shares take in part of that weight.", "The d shell of Pu is wide enough to take in part of the neighbours' states, so its weight in the filled states can be too high.", "The remaining notes are on the crystal's structure and ground state.", "In our tests on oxides, the gap in r²SCAN with a U missed measured ones by 0.5 eV on average, and was about as often too wide as too narrow.", "r²SCAN+U can choose the wrong magnetic order, or give one to a crystal that really has none."], "caution": "The crystal's structure or ground state is in some doubt; see the notes after the results.", "structure": {"cell": {"a": 5.17, "c": 13.836}, "sites": [["Li", "3a", 0, 0, 0], ["Li", "3a", 0, 0, 0.4911], ["Fe", "3a", 0, 0, 0.21], ["Pu", "3a", 0, 0, 0.7072], ["O", "9b", 0.0408, 0.343, 0.2858], ["O", "9b", 0.0443, 0.6987, 0.7855]], "relaxed_in": "r²SCAN+U (U = 2.5 eV on Fe and 1 eV on Pu)", "starting_structure": "a calculated one from the Alexandria database"}, "values": {"filled_shells": {"Fe 3d": {"electrons_per_atom": 5.6, "centre_eV": -5.69, "lower_mark_eV": -6.6, "upper_mark_eV": -1.9}, "Pu 6d": {"electrons_per_atom": 1.7, "centre_eV": -3.6, "lower_mark_eV": -5.0, "upper_mark_eV": -2.1}, "Pu 5f": {"electrons_per_atom": 4.7, "centre_eV": -2.09, "lower_mark_eV": -3.7, "upper_mark_eV": -0.9}, "O 2p": {"electrons_per_atom": 4.7, "centre_eV": -2.36, "lower_mark_eV": -4.5, "upper_mark_eV": -0.6}}, "shares_within_0.3_eV_of_the_valence_band_top_percent": {"O 2p": 73, "Pu 5f": 12, "Fe 3d": 9, "the rest": 5}, "shares_within_0.3_eV_of_the_conduction_band_bottom_percent": {"Pu 5f": 78, "O 2p": 17, "the rest": 5}, "shares_of_the_highest_filled_state_percent": {"O 2p": 66, "Pu 5f": 22, "Fe 3d": 6, "the rest": 6}, "shares_of_the_lowest_empty_state_percent": {"Pu 5f": 81, "O 2p": 11, "the rest": 8}, "other_spins_edge_below_the_valence_band_top_eV": 0.29, "other_spins_edge_above_the_conduction_band_bottom_eV": 0.42, "top_and_bottom_have_opposite_spins": false}, "ground_state": {"method": "r²SCAN+U", "program": "dft", "energy_above_hull_meV_per_atom": 79, "magnetic_order": "ferromagnetic"}, "notes_on_the_results": {"notes": ["The remaining notes are on the crystal's structure and ground state.", "The ground state's moments on plutonium are the spins alone, without the orbital moments that spin–orbit coupling brings. The real moments on plutonium, and their order, may be quite different, or they may vanish.", "The electrons with a U may settle in several states, and this is the lowest that a search found in this cell."]}, "run_times": {"this_property": ["r²SCAN+U single point with density of states (10 atoms, 6×6×6 k-mesh, 13×13×13 k-mesh for the density of states, spin-polarised): 83 s on 16 vCPUs (Intel Xeon)."]}}